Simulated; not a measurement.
{"formula": "RaPm2PdO5", "space_group": "P4/mbm", "property": "band gap", "method": {"name": "HSE06, without phonons or spin–orbit coupling, but for the values that name the coupling", "program": "our DFT code", "known_error": "We have no test on such crystals, and in our tests on nine compounds of Pd, Pt or Ir without moments, none an oxide, fluoride or chloride, HSE06 missed the measured gap by 0.3 eV on average, either way."}, "notes": ["If this gap lies between the filled and the empty d levels of Pd, excitations within that shell can absorb light far below it.", "HSE06's band edges were sought on its k-mesh, at points where the ground state's bands lie at or near their edges, and where its own levels pointed to a narrower gap. So a place that symmetry doesn't fix is usually taken from those bands, and is only rough.", "Real 4f levels can lie within the gap, and absorb light below it.", "Coordinates of k are in the reciprocal axes of the conventional cell.", "The remaining notes are on the crystal's structure and ground state.", "Nearly all the compounds of Ra from which the hull is built are copies of like elements' compounds, so a missing competing phase is likelier than usual.", "Pm is calculated as trivalent, with its 4f electrons held in the core, so their moment and levels are left out. Its PAW file is pslibrary's, regenerated with an added f projector that was set by agreement with VASP.", "The ground state's values with spin–orbit coupling are our DFT code's without it, plus the changes that VASP finds in r²SCAN, since our DFT code can't add it with our PAW files that hold 4f electrons in the core."], "structure": {"cell": {"a": 6.752, "c": 5.948}, "sites": [["Ra", "2a", 0, 0, 0], ["Pm", "4h", 0.173, 0.673, 0.5], ["Pd", "2d", 0, 0.5, 0], ["O", "2b", 0, 0, 0.5], ["O", "8k", 0.3614, 0.8614, 0.2543]], "relaxed_in": "r²SCAN", "starting_structure": "a guess, made by putting other elements into another crystal's structure, with its cell estimated from like compounds, by learned potentials and a fit to DFT's volumes"}, "values": {"band_gap_eV": 3.97, "gap_type": "indirect", "valence_top_at": "Z", "conduction_bottom_at": "near k = (0.28, 0.27, 0.5)", "least_direct_gap_eV": 4.06, "least_direct_gap_at": "near k = (0.26, 0.18, 0.5)", "band_gap_with_spin_orbit_eV": 3.94, "least_direct_gap_with_spin_orbit_eV": 4.04}, "ground_state": {"method": "r²SCAN", "program": "our DFT code", "energy_above_hull_meV_per_atom": 0, "band_gap_eV": 2.57, "band_gap_with_spin_orbit_eV": 2.55, "magnetic_order_without_4f_moments": "none"}, "notes_on_the_results": {"notes": ["The gap with spin–orbit coupling is HSE06's, less the 0.03 eV that the coupling takes from the gap in VASP's r²SCAN on this structure. That is only an estimate. The least direct gap with it is estimated in the same way. The coupling can't be added in our DFT code, since our PAW files with 4f electrons in the core are only scalar-relativistic."]}, "run_times": {"this_property": ["Our DFT code, HSE06 single point with band energies (18 atoms, 36 k-points, bands at 6 k-points): 6.6 min on 32 vCPUs (Intel Xeon)."]}}